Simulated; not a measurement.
{"formula": "Ca5Al2Si3O14", "space_group": "C2/c", "property": "refractive index and optical absorption", "method": {"name": "r²SCAN by independent particles, moved to HSE06's gap, without excitons, local fields, phonons or spin–orbit coupling", "program": "dft", "known_error": "In our tests on 54 crystals with direct gaps over 1.2 eV, it missed the refractive index measured below the gap by 3% on average, while Abbe numbers were about a quarter too high, and absorption near the edge was often only half the measured."}, "notes": ["The onsets share the error of HSE06's gap. In our tests on 19 crystals other than halides to which it gave over 6 eV, HSE06 missed the measured gap, mostly an edge of absorption, by 0.65 eV on average, and was usually too narrow.", "The remaining notes are on the crystal's structure and ground state.", "The gap in r²SCAN is typically 20 to 30% too narrow, by our tests."], "values": {"refractive_index_at_long_wavelengths": 1.77, "electronic_permittivity": 3.13, "refractive_index_at_589_nm": 1.79, "refractive_index_at_589_nm_by_polarisation": {"along b": 1.78, "perpendicular to the bc plane": 1.78, "along c": 1.8}, "birefringence_at_long_wavelengths": 0.016, "birefringence_at_589_nm": 0.016, "abbe_number": 67, "onset_of_direct_absorption_at_1_per_μm_eV": 7.16, "onset_above_band_gap_eV": 0.57, "onset_of_direct_absorption_at_10_per_μm_eV": 7.91, "direct_absorption_at_589_nm_per_μm": 0, "efficiency_of_an_ideal_solar_cell_0.5_μm_thick_by_direct_absorption_percent": 0.0}, "structure": {"cell": {"a": 9.044, "b": 5.173, "c": 21.584, "beta": 97.98}, "sites": [["Ca", "4e", 0, 0.1865, 0.25], ["Ca", "8f", 0.096, 0.2501, 0.5403], ["Ca", "8f", 0.2057, 0.2555, 0.861], ["Al", "8f", 0.0518, 0.245, 0.4018], ["Si", "4c", 0.25, 0.25, 0], ["Si", "8f", 0.1428, 0.2622, 0.684], ["O", "8f", 0.0371, 0.0357, 0.6477], ["O", "8f", 0.0626, 0.4652, 0.1605], ["O", "8f", 0.1035, 0.2243, 0.0487], ["O", "8f", 0.135, 0.4726, 0.9485], ["O", "8f", 0.1632, 0.2053, 0.7569], ["O", "8f", 0.1721, 0.0145, 0.4536], ["O", "8f", 0.2, 0.2547, 0.3453]], "relaxed_in": "r²SCAN", "starting_structure": "a calculated one from the Materials Cloud three-dimensional crystals database, as copied in the data set Massive Atomic Diversity"}, "ground_state": {"method": "r²SCAN", "program": "dft", "energy_above_hull_meV_per_atom": 57, "magnetic_order": "none"}, "notes_on_the_results": {"notes": ["Every transition is moved up by 1.03 eV, which makes the least direct gap 6.59 eV, as in HSE06. That is also its band gap.", "The transition across r²SCAN's least direct gap, at Γ, is forbidden or nearly so: its Kane energy 2|p|²/m is under 0.01 eV. The first transition at that point whose mean Kane energy is 1 eV or more lies 0.50 eV higher.", "Direct absorption that is under 1 per μm, but can still matter in a thick piece, begins at the least direct gap of 6.59 eV.", "Some polarisation reaches 1 per μm at 7.11 eV, and at 7.58 eV all of them do, a spread of 0.47 eV. The first polarisation lies along a and the last perpendicular to the ab plane, 88° apart.", "Up to 14 eV, the mean ε₂, smoothed, has a peak of 4.5 at 9.3 eV."]}, "run_times": {"this_property": ["HSE06 single point with band energies (48 atoms, 15 k-points, bands at 5 k-points): 44 s on 16 vCPUs (AMD EPYC).", "r²SCAN single point with independent-particle optics, 2 runs (48 atoms, 36 k-points): 26 s (1 k-point for the optics, 136 empty bands) and 9.6 min (177 empty bands) on 16 vCPUs (AMD EPYC).", "Together these used 2.9 vCPU-hours."]}}